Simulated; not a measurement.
{"formula": "LaNi2Si2", "space_group": "I4/mmm", "property": "phonon-limited electrical resistivity", "method": {"name": "Harmonic phonons and their coupling to the electrons by linear response in r²SCAN, without spin–orbit coupling, and then the Boltzmann equation, whose result our own script scales to the converged plasma energy", "program": "dft", "known_error": "In our tests it gave 0.35 to 1.6 times the measured resistivities of 37 compounds, and typically 0.85 times."}, "notes": ["The mesh of phonons stands for a supercell 12 Å wide. The electrons' smearing of 0.4 eV, with which the phonons were calculated, can hide a weak charge-density wave. For the sums over the Fermi surface, the phonons and their coupling were interpolated onto a much denser mesh.", "The resistivity that is given without an axis is the inverse of the conductivity's mean over directions, the mean free path is a mean too, and the plasma energy a root mean square.", "In our tests on 20 superconductors, λ in r²SCAN was typically 1.5 times the value inferred from experiment."], "caution": "Some of these results are doubtful; see the notes after them.", "structure": {"cell": {"a": 4.097, "c": 9.703}, "sites": [["La", "2a", 0, 0, 0], ["Ni", "4d", 0, 0.5, 0.25], ["Si", "4e", 0, 0, 0.3647]], "relaxed_in": "r²SCAN", "starting_structure": "a calculated one from the Materials Project"}, "values": {"resistivity_300K_microohm_cm": 27, "resistivity_by_axis_300K_microohm_cm": {"a": 33, "c": 19}, "resistivity_rise_300K_percent_per_K": 0.36, "resistivity_77K_microohm_cm": 4.4, "resistivity_of_8nm_wire_along_best_of_three_axes_300K_microohm_cm": 27, "current_weighted_mean_free_path_300K_nm": 5.2, "drude_lifetime_300K_fs": 8.5, "electronic_thermal_conductivity_by_wiedemann_franz_300K_W_per_m_K": 28, "plasma_energy_eV": 4.6, "plasma_energy_by_axis_eV": {"a": 4.4, "c": 5.2}, "root_mean_square_fermi_speed_1e6_m_per_s": 0.48, "states_of_both_spins_at_fermi_level_per_eV_per_atom": 0.59, "electron_phonon_coupling_lambda": 0.46, "transport_electron_phonon_coupling": 0.49, "phonon_energy_below_which_half_of_the_transport_coupling_lies_meV": 14, "phonon_energy_below_which_half_of_the_resistivity_at_77K_lies_meV": 12}, "ground_state": {"method": "r²SCAN", "program": "dft", "energy_above_hull_meV_per_atom": 0, "magnetic_order": "none"}, "notes_on_the_results": {"notes": ["The density of states is averaged over much less than 0.1 eV, and a mean over that range differs from it.", "In μΩ cm, the resistivity is 1207 times the transport coupling, λ_tr, over the square of the plasma energy in eV, times 0.95 for how fully 300 K excites the phonons, and times 1.02 for the rest: the current favours the states that scatter least, and the bands change within kT of the Fermi level. The rise with temperature and the value at 77 K are by Ziman's formula, which at 77 K lay 10 to 80% above the full Boltzmann equation in our tests.", "The wire is a square one along c, the best of three directions at right angles, whose walls scatter every electron diffusely. Wires in other directions may differ: in our two tests on cubic metals, they gave up to 7% more in NiAl, and about twice as much in ReO₃.", "The mean free path isn't scaled to the converged plasma energy, and its convergence with the mesh for the Fermi surface wasn't checked. With an eighth of the points on the mesh for the Fermi surface, the resistivity comes out within 1%, and the wire's differs by under 1%. The full mesh's density of states is within 3% of the converged one. The phonons' own mesh wasn't refined. At q = (0.5, 0, 0.5) in the reciprocal axes of the cell that is given, where a distortion would double the primitive cell, the phonons are merely interpolated, so an instability there could be missed."]}, "run_times": {"this_property": ["r²SCAN single point, 2 runs (5 atoms): 5 s (128 k-points) and 7 s (1,125 k-points) on 4 vCPUs (AMD EPYC).", "r²SCAN relaxation (5 atoms, 512 k-points, 4 steps): 8 s on 4 vCPUs (AMD EPYC).", "r²SCAN DFPT electron–phonon coupling with its ground state, Boltzmann resistivity and Eliashberg equations (5 atoms, 432 k-points, 16-point q-mesh, 16,000-point fine k- and q-mesh): 41 min on 16 vCPUs (AMD EPYC).", "Together these used 11 vCPU-hours."]}}